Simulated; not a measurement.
{"formula": "WS2", "space_group": "R3m", "property": "quasiparticle band gap", "method": {"name": "G₀W₀ from r²SCAN, without phonons or spin–orbit coupling, but for the values that name the coupling", "program": "dft", "known_error": "In our tests on nine chalcogenides, nitrides and silicides of early transition metals, G₀W₀ from r²SCAN missed the measured gap by 0.15 eV on average, and was usually too wide."}, "notes": ["For the gap with spin–orbit coupling, each band edge is moved as the coupling moves it in r²SCAN.", "The DFT code gives the quasiparticle levels, and our own scripts extrapolate them in plane waves and k-points and interpolate them onto a denser mesh of k-points.", "Coordinates of k are in the reciprocal axes of the conventional cell."], "structure": {"cell": {"a": 3.172, "c": 18.713}, "sites": [["W", "3a", 0, 0, 0], ["S", "3a", 0, 0, 0.2499], ["S", "3a", 0, 0, 0.4168]], "relaxed_in": "r²SCAN+rVV10", "starting_structure": "a measured one from the Crystallography Open Database"}, "values": {"band_gap_eV": 1.58, "gap_type": "indirect", "valence_top_at": "zone-boundary point k = (0, 0, 1.5)", "conduction_bottom_at": "near k = (0.17, 0.17, 0)", "least_direct_gap_eV": 2.32, "least_direct_gap_at": "near k = (0.33, 0.33, 0)", "numerical_error_eV": 0.09, "quasiparticle_weight_at_valence_top": 0.77, "quasiparticle_weight_at_conduction_bottom": 0.78, "gap_between_the_same_states_in_r²SCAN_eV": 1.18, "gap_between_the_same_states_with_bare_exchange_eV": 5.7, "band_gap_with_spin_orbit_eV": 1.44, "least_direct_gap_with_spin_orbit_eV": 2.06}, "measured": ["Measured: optical gap 2.07 eV (3R).", "Measured: smallest direct gap 2.06 eV (3R, 77 K, A exciton transition energy, exciton binding not added)."], "ground_state": {"method": "r²SCAN+rVV10", "program": "dft", "energy_above_hull_meV_per_atom": 0, "band_gap_eV": 1.16, "band_gap_with_spin_orbit_eV": 1.03, "magnetic_order": "none"}, "notes_on_the_results": {"notes": ["G₀W₀ starts from r²SCAN without rVV10, whose gap on this structure is 1.18 eV.", "On 256 k-points, with the screening and the empty bands cut off at 100 eV, G₀W₀'s gap is an unconverged 1.51 eV. Extrapolating the mesh, from 128 and 256 points, changes that by 0.00 eV. Extrapolating the basis, by runs with harder PAW files and cutoffs of up to 400 eV on a coarser mesh, and by a remainder that is fitted to higher cutoffs in small cells, changes it by +0.07 eV. An edge lies between the mesh's points, where the correction is interpolated. The numerical error is about ±0.09 eV, mostly from carrying the basis's effect from the coarser mesh to the edge states."]}, "run_times": {"this_property": ["G₀W₀@r²SCAN quasiparticle energies with their ground state, 6 runs (3 atoms): from 4 s (16 k-points, 136 bands, 100 eV screening cutoff) to 5.8 min (16 k-points, 1,007 bands, 400 eV screening cutoff) on 4 vCPUs (AMD EPYC), summing to 11 min.", "r²SCAN+rVV10 single point with band energies, 2 runs (3 atoms, 196 k-points): 5 s (bands at 3 k-points) and 7 s (bands at 31 k-points) on 4 vCPUs.", "r²SCAN single point, 2 runs (3 atoms): 3 s (196 k-points) and 4 s (722 k-points) on 4 vCPUs (AMD EPYC).", "r²SCAN single point with band energies, 3 runs (3 atoms, 196 k-points): from 2 s (bands at 37 k-points) to 8 s (bands at 151 k-points) on 4 vCPUs (AMD EPYC), summing to 13 s.", "r²SCAN+SOC single point with band energies (3 atoms, 196 k-points, with a search for the band edges): 18 s on 4 vCPUs (AMD EPYC).", "Together these used 49 vCPU-minutes."]}}